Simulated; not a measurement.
{"formula": "Ru5Pt", "space_group": "Amm2", "property": "optical response and colour of a metal", "method": {"name": "r²SCAN", "program": "dft", "known_error": "In our tests on 21 metals, its reflectance near 633 nm missed the measured one by 4 percentage points in the median, but by 19 to 28 in copper, TiN and AuAl₂, and in an earlier test by 38 in VN."}, "notes": ["The spectrum is that of independent particles, without local fields or spin–orbit coupling. The free electrons' damping isn't calculated, but taken as 0.1 eV. The transitions between bands are smeared by 0.1 eV, and their lifetimes, which would smooth peaks and dips, are left out.", "A reflectance is a flat surface's at normal incidence, and the colour is that of its mirror reflection in daylight. They and ε are means over polarisations. The film is free-standing and has that mean ε, and the sunlight is AM1.5G. The sphere is far smaller than the wavelength, and a value for a range is a mean over photon energy. The dip is the lowest clear local minimum from 390 to 750 nm, and its place is only rough.", "The lowest plasmon is taken as the first energy at which ε₁ rises through zero with an ε₂ under 2, or under 5 if that zero is sharp. The strongest peak of energy loss can lie far higher. Over 8 eV ε₁ often grazes zero, so the plasmon can be many eV wide, and another zero could have counted. Its energy hasn't been tested against measurement."], "values": {"unscreened_plasma_energy_of_free_electrons_eV": 6.12, "least_unscreened_plasma_energy_over_polarisations_eV": 4.8, "polarisation_of_plasmon_and_onset": "along b", "lowest_plasmon_eV": 10.55, "interband_onset_eV": null, "reflectance_percent": {"450 nm": 72, "550 nm": 71, "633 nm": 70, "650 nm": 70}, "permittivity_at_633_nm": {"ε1": -7.9, "ε2": 50}, "dip_in_reflectance": {"wavelength_nm": 660, "reflectance_percent": 70}, "interband_ε2": {"0.5 eV": 184, "0.75 eV": 117, "1 eV": 66, "1.25 eV": 57, "1.5 eV": 53, "2 eV": 49, "3 eV": 33, "5 eV": 8.4}, "plasmonic_quality_−ε1/ε2_at_633_nm": 0.16, "colour_CIELAB": {"L*": 87, "a*": 0, "b*": -1, "C*": 1}, "sunlight_absorbed_by_an_opaque_piece_percent": 26, "daylight_through_a_10_nm_film_percent": 7, "width_of_hyperbolic_range_eV": 0.0, "absorption_of_a_small_sphere_in_water_um2_per_um3": {"400 to 700 nm": 5.9, "700 to 1350 nm": 2.3}, "mean_interband_ε2_from_800_to_2500_nm": 86}, "structure": {"cell": {"a": 4.304, "b": 2.714, "c": 14.152}, "sites": [["Ru", "2a", 0, 0, 0], ["Ru", "2a", 0, 0, 0.3286], ["Ru", "2a", 0, 0, 0.6647], ["Ru", "2b", 0.5, 0, 0.1122], ["Ru", "2b", 0.5, 0, 0.7707], ["Pt", "2b", 0.5, 0, 0.4414]], "relaxed_in": "r²SCAN", "starting_structure": "a calculated one from the Alexandria database"}, "ground_state": {"method": "r²SCAN", "program": "dft", "energy_above_hull_meV_per_atom": 20, "magnetic_order": "none"}, "notes_on_the_results": {"notes": ["The free electrons' plasma energy is 6.12 eV (6.1 along a, 7.2 along b and 4.8 along c). The plasmon is given for light polarised along b, where the crystal conducts best. That polarisation's ε₁ first rises through zero at 1.41 eV, but with an ε₂ of 48 that is too damped to count as a plasmon. The lowest zero that is sharp, or has little loss, is the plasmon at 10.55 eV.", "For light polarised along b, the ε₂ of the transitions between bands is already over 1 at 0.3 eV, the lowest energy that is looked at, so no onset is given. A clear window, in which it stays under 1 just above the plasmon, is looked for only where the plasmon lies under 5 eV.", "At 633 nm, by axis, ε is −24 + 45i along a, −0.93 + 53i along b and 1.1 + 51i along c. Depending on the polarisation, it reflects 75% along a, 68% along b and 67% along c, a contrast of 8 points.", "The absorption of a small sphere of it in water has no strong, clear peak between 0.5 and 5 eV, but rises to 36 μm² per μm³ by 5 eV. The sphere's plasmon needs ε₁ near −3.5 and a small ε₂.", "From 1.41 eV to 2.03 eV, ε₁ is negative for one polarisation and positive for another. But to count as hyperbolic it has to be larger in size than ε₂ in both, and no such range is 0.05 eV wide. Within that stretch it comes nearest at 1.56 eV, where ε is −31 + 58i along a, 3.6 + 51i along b and 1.1 + 53i along c."]}, "run_times": {"this_property": ["r²SCAN single point with independent-particle optics (6 atoms, 864 k-points, 432-point k-mesh for the optics, 109 bands, k·p interpolation between the k-points): 94 s on 4 vCPUs (AMD EPYC)."]}}